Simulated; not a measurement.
{"formula": "ZrH2Cl3", "space_group": "P6_3/mmc", "property": "relaxed structure and formation energy", "method": {"name": "r²SCAN+rVV10", "program": "dft", "known_error": "On molecular and organic crystals with hydrogen in our tests, none with a Hubbard U, it put 14 formation energies 0.1 eV per atom below their measured enthalpies, and made volumes 5% too small, on average. Its competing phases and elements may have used any of our builds. Put on one zero, their energies agreed within 0.13 meV per atom in nine of ten, but about one magnetic run in fifty ended in another state."}, "notes": ["A learned potential took the relaxation's first steps, and DFT finished it. No distortion of lower symmetry was looked for, except any that an order of spins or orbitals brings, so the crystal may be unstable against one.", "The hull is built from a list of measured and predicted phases of these elements, in the same method. Most of those were relaxed by a learned potential and then loosely by DFT, which in a few left the potential's cell as it was.", "In our tests the cohesive energies of 22 transition metals missed by 0.4 eV per atom on average, and a compound carries its elements' errors in proportion.", "The states at the Fermi level are averaged over about 0.1 eV.", "The formation energy leaves out zero-point energy, which matters with so much hydrogen.", "Our list of phases has no other structure of this formula, so none was compared.", "Without a U, r²SCAN+rVV10 can turn an insulating oxide or halide with moments into a metal.", "r²SCAN+rVV10 can give a metal moments that are too large, or that the real one lacks, and can choose the wrong order."], "caution": "Some of these results are doubtful; see the notes after them.", "values": {"formation_energy_eV_per_atom": -1.395, "energy_above_hull_meV_per_atom": 39, "cohesive_energy_eV_per_atom": 3.83, "band_gap_eV": 0.0, "states_at_fermi_level_per_eV_per_atom": 0.07, "unenhanced_sommerfeld_coefficient_mJ_per_K2_per_mol_of_atoms": 0.16, "density_g_per_cm3": 2.49, "volume_Å3_per_atom": 22.22, "magnetic_order": "ferromagnetic", "kind_of_order_is_decided_in_this_method": false, "net_moment_μB_per_formula_unit": 0.12, "dimensions_of_bonding": 1, "is_polar": false, "nearest_neighbours_Å": {"H–H": 0.75, "Zr–Cl": 2.54}, "neighbours": {"Zr": "6 Cl at 2.54 Å and 2 Zr at 3.00 Å [ZrCl₆ octahedron]", "H": "1 H at 0.75 Å", "Cl": "2 Zr at 2.54 Å (72° apart)"}, "lowest_mixture_of_other_formulas": [{"formula": "ZrCl4", "space_group": "P2/c", "share_of_atoms": 0.625, "formation_energy_eV_per_atom": -2.161, "structure_is_from": "the Materials Project"}, {"formula": "ZrH4", "space_group": "Pnma", "share_of_atoms": 0.208, "formation_energy_eV_per_atom": -0.398, "structure_is_from": "OQMD"}, {"formula": "H2", "space_group": "I4/mmm", "share_of_atoms": 0.167, "formation_energy_eV_per_atom": -0.004, "structure_is_from": "the Materials Project"}], "energy_above_that_mixture_meV_per_atom": 39}, "structure": {"cell": {"a": 7.159, "c": 6.007}, "sites": [["Zr", "2a", 0, 0, 0], ["H", "4f", "1/3", "2/3", 0.188], ["Cl", "6h", 0.8344, 0.6688, 0.25]], "relaxed_in": "r²SCAN+rVV10", "before_relaxation": {"source": "a calculated one from the Alexandria database", "space_group": "P6_3/mmc", "cell": {"a": 7.574, "c": 6.058}, "sites": [["Zr", "2a", 0, 0, 0], ["H", "4f", "1/3", "2/3", 0.188], ["Cl", "6h", 0.8425, 0.685, 0.25]]}}, "notes_on_the_results": {"notes": ["Its moments are too faint for the states to be ranked, so the kind of order isn't decided.", "Through its 6 Cl, Zr shares faces with 2 Zr.", "The strongest bonds, judged by their lengths, form chains and separate H₂ groups, and the shortest contact between those is H–Cl at 3.35 Å. Between atoms other than H it is Cl–Cl at 3.60 Å.", "The formation energy is relative to ω-Zr (lower in r²SCAN+rVV10 than its usual form), H₂ molecules and Cl₂ molecules.", "It has no gap, as the valence and conduction bands overlap, by at least 0.48 eV."]}, "run_times": {"relaxation_and_ground_state": ["The learned potential PET-MAD, first guess at the structure, which DFT may not use (12 atoms): 15 s on 4 vCPUs (AMD EPYC).", "r²SCAN+rVV10 single point, 6 runs (12 atoms): from 10 s (80 k-points, light settings) to 20 s (4×4×4 k-mesh, spin-polarised) on 4 vCPUs (Intel Xeon), summing to 88 s.", "r²SCAN+rVV10 single point, 4 runs (24 atoms, spin-polarised, light settings): from 10 s to 20 s (both of those: 48 k-points) on 16 vCPUs (Intel Xeon), summing to 56 s.", "r²SCAN+rVV10 relaxation, 2 runs (12 atoms, spin-polarised): 14 s (150 k-points, 7 steps) and 20 s (392 k-points, 3 steps) on 16 vCPUs (Intel Xeon).", "r²SCAN+rVV10 single point with band energies, 3 runs (12 atoms, 392 k-points, spin-polarised): from 11 s (bands at 6 k-points) to 25 s (bands at 235 k-points) on 16 vCPUs (Intel Xeon), summing to 49 s.", "Together these used 44 vCPU-minutes."]}}